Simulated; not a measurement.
{"title": "A matched pair for the selective deposition of Mo: MoOCl₄, with EtOH as the inhibitor, on Mo(110) and on SiO₂", "precursor": "MoOCl₄ [tetrachlorooxomolybdenum]", "inhibitor": "EtOH [ethanol]", "co-reactant": "H₂ [hydrogen]", "series": ["Selective deposition: each precursor, after EtOH [ethanol], on two surfaces. The first is bare Mo(110), and the second is amorphous SiO₂ with 4.1 OH per nm²", "Selective deposition: MoOCl₄ [tetrachlorooxomolybdenum], after each inhibitor, on two surfaces. The first is bare Mo(110), and the second is amorphous SiO₂ with 4.1 OH per nm²"], "method": "Plane-wave PAW DFT, on periodic slabs. Learned potentials quenched any glass and proposed the poses and paths, and r²SCAN+rVV10 refined the lowest, so it gives the structures, bond lengths and charges. The other functionals' energies are single points on those structures, with hybrids only where the slab has a gap. A lower pose or path may exist, and only a few sorts of first reaction were searched. On a layer those were up to three sorts at what is left of the surface, and one attack on the inhibitor.", "known_errors": "Such calculations failed our test of whether they predict a measured selectivity. A kinetic rule, which we fixed beforehand, turned their energies into a call of growth on one surface, on the other, or with no selectivity. It was right for 22 of 50 published cases (44%), where always saying “no selectivity” is right for 25. Of the 25 selective cases it got 6 and had 3 backwards, and it called 9 of the other 25 selective. Where all the functionals agreed it was right for 19 of 38. On 24 further cases it got 11, as does that same guess. This tests the slabs, the energies and that rule together, and says nothing of any one energy's accuracy. The simpler comparisons of rates that are given here weren't tested themselves, and neither they nor the methods' agreement should be read as a forecast of whether or where a film grows. Each surface is one small, ideal patch, which is taken to stay as it is. A rate is that of the most reactive site that was found, however scarce, so a face with few such sites can seem as reactive as one with many. Steps, grain boundaries, dirt, later reactions, the precursor's decomposition in the gas and the growth of nuclei are left out, so a ratio of first steps' rates isn't a film's selectivity. This method's transition states missed our check against measurements: r²SCAN+rVV10 put 18 of 19, mostly of small molecules on silicon and metals, lower against the gas than experiments do, and was off by 0.38 eV on average (76% of their mean size, or 3.7 decades in a rate at 250 °C), and rev-vdW-DF2 by 0.30 eV (59%). A second check judged r²SCAN+rVV10's mean errors by pass marks that we fixed beforehand. Its measurements are mostly of small molecules, and its desorptions mostly of weakly bound ones, near 200 K. The 55 free-energy barriers to desorption from metals were 22% off, mostly too high, which passes, but is no better than guessing one value for all (rev-vdW-DF2 was 30% off, mostly too low, and misses). Without Au and Ag r²SCAN+rVV10's error is 32%, which would miss. The 31 on bare oxides and graphite were 18% off, which passes (rev-vdW-DF2 was 29% off, and misses). The 20 prefactors of desorption were 1.5 decades off, mostly too high, which only just passes, but is no better than guessing one value for all. The 16 free-energy barriers to a first reaction on metals were 26% off, mostly too low, which misses (rev-vdW-DF2 was 26% off, mostly too low, and misses). The 14 free-energy barriers to a layer's decomposition on metals were 51% off, mostly too high, which misses, and is no better than guessing one value for all (rev-vdW-DF2 was 50% off, and misses). The worst was four times too high, in a perfect layer that left its fragments no free site, and 3 more layers gave no value. The 10 chances that a precursor reacts at a collision were 4.2 decades off, too high in 8, which misses, and is no better than guessing one value for all (rev-vdW-DF2 was 4.0 decades off, too high in 8, and misses). About half of those references are our estimates from the dose that saturates a face, whereas the calculation is for its best site. The 12 chances that H₂ or CH₄ reacts at a collision with a metal were 1.6 decades off, too high in 12, which passes (rev-vdW-DF2 was 1.0 decades off, too high in 10, and passes). The 43 full layers' densities were 27% off, which misses. On metals the outcome was right for 42 of 43 molecules that react on heating, and 18 of 27 that leave whole, which misses. Another 5 of its slowest cases hadn't ended. No rate was checked for a precursor of Mo, Ru or Hf, on a native oxide, or for any precursor on a layer. The SiO₂ slab isn't in its lowest form. The values here count from the slab as it was prepared, unless they say otherwise.", "definitions": "Energies are electronic ones, in eV, with no zero-point term. A binding energy, a top and a reaction energy count from the surface and the molecule apart, and are negative where they lie lower. A reaction's top is its highest saddle, or what stands in for one, and its products may lie higher still. Its barrier is that top above the whole molecule's bound state, as it's given. No barrier was searched between that state and the gas or a path's start, so the desorption barrier is taken as the binding's size. A reaction's values are those of the site where its path was followed, and its product may lie lower at another. A table of the fastest reaction's rates takes each method's own fastest at each temperature. But on a layer each reaction's way in from the gas was followed too, and gives the top where it's the harder step. A layer's loss counts from the intact layer, with any co-reactant apart. It's that of one of the better-held molecules, so a weaker one may go sooner, and the last ones later. A method that has no value for it is given r²SCAN+rVV10's in the fates. Those and the uptakes are a freshly dosed layer's, before any co-reactant. A star marks what is bound to the surface, and ·H a molecule or ligand that has taken up a hydrogen.", "rates": {"about": "Rates are by transition-state theory, from each named method's energies on r²SCAN+rVV10's structures, with a value for each temperature. The spread is the range of the methods' logarithms. rev-vdW-DF2 and optB88-vdW are close kin, so their agreement shows little. Gases are ideal, with their translation, rigid rotation, symmetry number and spin. Calculated vibrations are r²SCAN+rVV10's harmonic ones, of the whole molecule and of the surface's light atoms that it engages. A small imaginary one counts as real, and any under 50 cm⁻¹ is raised to that. Vibrations from the clean face are r²SCAN+rVV10's harmonic ones for the same sort of state without the inhibitor, so they leave out any entropy that crowding takes. Estimated vibrations come from a rule of ours, which turns a gas's rigid motions into soft vibrations and is fitted to calculated ones, so their prefactors are only typical ones. On 919 calculated states, most of them outside that fit, it misses the free energy's thermal part by 12% on average (about 13-fold in a rate at 280 °C), and by far more with bulky ligands, so it's shifted to match a like calculated state where there is one. Every site is taken to cover 0.2 nm², to match the calculated one, to ignore its neighbours and to trap each molecule that strikes it while it's empty. Desorption follows from that by detailed balance. “At once” marks a constant over kT/h, about 10¹³ s⁻¹, where this theory fails and no spread is given. A reaction's rate is how fast an unreacted site is converted for good, if that were its only reaction. A product can fall back until its by-product leaves, or until a further step uses it up, which is assumed to take a second. Only the time that a site spends unreacted is counted, so a rate can exceed that step's. A reaction with no barrier, whose product lies below the bound molecule, is taken straight from the gas, with no wait as that molecule, so its rate is an upper limit. A layer's group that leaves as a molecule counts as lost only once it's in the gas. An H atom that splits off an arriving molecule on a metal is assumed not to return. The rate includes the wait for a molecule, so it can't exceed the collisions, and methods that all reach that limit may still differ on the barrier. Tunnelling, other conformers and a weakly bound molecule's free gliding are left out, so the spread isn't the whole error. These are single steps on an ideal face, and not rates of growth.", "celsius": [250, 400, 550], "pressures_Pa": {"precursor": 10, "inhibitor": 100, "co-reactant": 100}}, "surfaces": {"Mo(110)": {"is": "bare Mo(110)", "work_function_eV": {"r²SCAN+rVV10": 4.74}}, "SiO₂": {"is": "amorphous SiO₂ with 4.1 OH per nm²", "note": "This is one patch of 1.5 nm² of one glass, whose sites differ from each other and from other patches'. It has strained small rings, and hollows about 5 Å deep.", "slab's_band_edges_from_the_vacuum_eV": {"r²SCAN+rVV10": {"highest_filled": -8.15, "lowest_empty": -1.93}, "HSE06-D3(BJ)": {"highest_filled": -9.09, "lowest_empty": -1.75}}}}, "precursor_on_the_clean_surfaces": {"Mo(110)": {"cell": "1.12 nm², 64 atoms before the gas, 3×3 k-points and 540 eV", "doubts": ["Some of these results are doubtful; see the notes after them."], "whole_molecule": "No adsorbed state in which it stays whole is given.", "fastest_reaction_by_r²SCAN+rVV10_at_400_C": {"equation": "MoOCl₄ → MoOCl₃* + Cl*", "doubts": ["Some of these results are doubtful; see the notes after them."], "sort": "scission of its Mo–Cl bond", "bader_charge_of_the_gas's_atoms_at_its_end_e": -2.13, "reaction_energy_eV": {"r²SCAN+rVV10": -7.1, "rev-vdW-DF2": -6.48, "optB88-vdW": -6.42, "spread": "0.68 eV (10%)"}, "vibrations": "calculated", "notes_on_the_results": {"doubts": ["No barrier was found on the path to its product, so its rate is an upper limit."]}}, "log10_rate_of_the_fastest_reaction_per_site_per_second": {"r²SCAN+rVV10": [4.2, 4.1, 4.1], "rev-vdW-DF2": [4.2, 4.1, 4.1], "optB88-vdW": [4.2, 4.1, 4.1], "spread": [0.0, 0.0, 0.0]}, "other_reactions": [{"equation": "MoOCl₄ → MoCl₄* + O*", "doubts": ["Some of these results are doubtful; see the notes after them."], "r²SCAN+rVV10": {"top_eV": -6.28, "reaction_energy_eV": -8.04}, "notes_on_the_results": {"doubts": ["Its saddle is DFT's version of a proposed path's top, and wasn't joined to the reactants and the product, so a higher one may lie on the way.", "Its reaction energy is that of a lower form of the product, to which no way was calculated."]}}], "notes_on_the_results": {"doubts": ["No bound state of the whole molecule was found.", "The search for poses also met a reacted state (MoOCl₄ → MoOCl* + Cl* + Cl* + Cl*) at about -8.4 eV in r²SCAN+rVV10, below the bound molecule and every product on the surface that is given. No path to it is given, so the molecule may be held more firmly than these values and rates suggest."]}}, "SiO₂": {"cell": "1.45 nm², 101 atoms before the gas, 1×1 k-points and 540 eV", "whole_molecule": {"held_by": "1 bond between its Mo and the face's O and 1 hydrogen bond between its Cl and the face's H", "shortest_distances_Å": {"its Mo to the face's O": 2.42, "its Cl to the face's H": 2.36}, "its_most_stretched_bond": "Mo–Cl, by 4%", "bader_charge_of_the_bound_molecule_e": -0.02, "binding_energy_eV": {"r²SCAN+rVV10": -0.96, "rev-vdW-DF2": -0.78, "optB88-vdW": -0.95, "HSE06-D3(BJ)": -0.97, "ωB97M-V": -0.99, "spread": "0.21 eV (22%)"}, "vibrations": "calculated", "desorption": {"log10_prefactor_per_second_at_400_C": 17.2, "log10_rate_constant_per_second": {"r²SCAN+rVV10": [9.2, 11.0, 12.1], "rev-vdW-DF2": [10.9, 12.3, 13.2], "optB88-vdW": [9.3, 11.0, 12.1], "HSE06-D3(BJ)": [9.0, 10.9, 12.0], "ωB97M-V": [8.9, 10.7, 11.9], "spread": [2.0, 1.6, 1.3]}}}, "fastest_reaction_by_r²SCAN+rVV10_at_400_C": {"equation": "O–H* + MoOCl₄ → O–MoOCl₃* + HCl", "doubts": ["Some of these results are doubtful; see the notes after them."], "sort": "exchange of its Cl with the face's O–H", "lengths_at_its_top_Å": {"O–Mo, forming": 3.18}, "barrier_eV": {"r²SCAN+rVV10": 0.66, "rev-vdW-DF2": 0.58, "optB88-vdW": 0.61, "HSE06-D3(BJ)": 0.63, "ωB97M-V": 0.68, "spread": "0.10 eV (15%)"}, "top_eV": {"r²SCAN+rVV10": -0.3, "rev-vdW-DF2": -0.2, "optB88-vdW": -0.33, "HSE06-D3(BJ)": -0.34, "ωB97M-V": -0.31, "spread": "0.14 eV (47%)"}, "reaction_energy_with_the_by_product_in_the_gas_eV": {"r²SCAN+rVV10": 0.03, "rev-vdW-DF2": 0.08, "optB88-vdW": -0.03, "HSE06-D3(BJ)": -0.04, "ωB97M-V": -0.06, "spread": "0.14 eV"}, "the_same_with_the_product_settled_to_a_lower_form_which_the_rates_do_not_use_eV": {"r²SCAN+rVV10": -0.5, "rev-vdW-DF2": -0.35, "optB88-vdW": -0.5, "HSE06-D3(BJ)": -0.54, "ωB97M-V": -0.63, "spread": "0.28 eV (56%)"}, "desorption_barrier_of_the_by_product_eV": {"r²SCAN+rVV10": 0.5, "rev-vdW-DF2": 0.4, "optB88-vdW": 0.44, "HSE06-D3(BJ)": 0.42, "ωB97M-V": 0.36, "spread": "0.14 eV (28%)"}, "vibrations": "calculated", "log10_prefactor_per_second_at_400_C": 13.0, "notes_on_the_results": {"doubts": ["Its top is that of an earlier step, on the one way that DFT traced back from its path's start, and another way might be lower."]}}, "log10_rate_of_the_fastest_reaction_per_site_per_second": {"r²SCAN+rVV10": [1.4, 1.0, 0.8], "rev-vdW-DF2": [0.5, 0.3, 0.2], "optB88-vdW": [1.8, 1.3, 1.0], "HSE06-D3(BJ)": [1.9, 1.4, 1.1], "ωB97M-V": [1.6, 1.1, 0.9], "spread": [1.4, 1.1, 0.9]}, "other_reactions": [{"equation": "O–H* + MoOCl₄ → O–MoCl₄(OH)*", "doubts": ["Some of these results are doubtful; see the notes after them."], "r²SCAN+rVV10": {"top_eV": -0.11, "reaction_energy_eV": -0.13}, "notes_on_the_results": {"doubts": ["At 400 °C its product mostly falls back.", "Its product is only a shoulder just past the saddle, and no settled form of it was found."]}}]}}, "inhibitor_on_the_clean_surfaces": {"Mo(110)": {"cell": "1.12 nm², 64 atoms before the gas, 3×3 k-points and 540 eV", "whole_molecule": {"held_by": "2 bonds between its O and the face's Mo", "shortest_distances_Å": {"its O to the face's Mo": 2.36}, "its_most_stretched_bond": "C–O, by 3%", "bader_charge_of_the_bound_molecule_e": -0.04, "binding_energy_eV": {"r²SCAN+rVV10": -1.08, "rev-vdW-DF2": -0.92, "optB88-vdW": -0.96, "spread": "0.16 eV (15%)"}, "vibrations": "calculated", "desorption": {"log10_prefactor_per_second_at_400_C": 16.4, "log10_rate_constant_per_second": {"r²SCAN+rVV10": [7.1, 9.2, 10.5], "rev-vdW-DF2": [8.7, 10.4, 11.5], "optB88-vdW": [8.4, 10.2, 11.3], "spread": [1.6, 1.2, 1.0]}}}, "fastest_reaction_by_r²SCAN+rVV10_at_400_C": {"equation": "EtOH → OEt* + H*, by O–H scission", "sort": "scission of its O–H bond", "lengths_at_its_top_Å": {"O–H, parting": 1.18}, "bader_charge_of_the_gas's_atoms_at_its_end_e": -1.13, "barrier_eV": {"r²SCAN+rVV10": 0.26, "rev-vdW-DF2": 0.23, "optB88-vdW": 0.26, "spread": "0.03 eV (12%)"}, "vibrations": "calculated", "log10_prefactor_per_second_at_400_C": 13.1}, "log10_rate_of_the_fastest_reaction_per_site_per_second": {"r²SCAN+rVV10": [5.5, 5.5, 5.4], "rev-vdW-DF2": [5.5, 5.5, 5.4], "optB88-vdW": [5.5, 5.5, 5.4], "spread": [0.0, 0.0, 0.0]}, "other_reactions": [{"equation": "EtOH → C₂H₅O* + H*, by C–H scission"}]}, "SiO₂": {"cell": "1.45 nm², 101 atoms before the gas, 1×1 k-points and 540 eV", "whole_molecule": {"held_by": "1 hydrogen bond between its O and the face's H and 1 hydrogen bond between its H and the face's O", "shortest_distances_Å": {"its O to the face's H": 1.59, "its H to the face's O": 1.91}, "bader_charge_of_the_bound_molecule_e": 0.04, "binding_energy_eV": {"r²SCAN+rVV10": -1.0, "rev-vdW-DF2": -0.98, "optB88-vdW": -1.11, "HSE06-D3(BJ)": -1.01, "ωB97M-V": -0.96, "spread": "0.15 eV (15%)"}, "vibrations": "calculated", "desorption": {"log10_prefactor_per_second_at_400_C": 16.8, "log10_rate_constant_per_second": {"r²SCAN+rVV10": [8.3, 10.2, 11.4], "rev-vdW-DF2": [8.5, 10.4, 11.5], "optB88-vdW": [7.3, 9.4, 10.7], "HSE06-D3(BJ)": [8.2, 10.1, 11.3], "ωB97M-V": [8.7, 10.5, 11.6], "spread": [1.4, 1.1, 0.9]}}}, "fastest_reaction_by_r²SCAN+rVV10_at_400_C": {"equation": "OH* + EtOH → OEt* + H₂O", "doubts": ["Some of these results are doubtful; see the notes after them."], "sort": "condensation of its O–H with the face's O–H group", "lengths_at_its_top_Å": {"O–H, parting": 1.16, "Si–O, forming": 1.79, "H–O, forming": 1.18}, "barrier_eV": {"r²SCAN+rVV10": 1.32, "rev-vdW-DF2": 1.33, "optB88-vdW": 1.42, "HSE06-D3(BJ)": 1.5, "ωB97M-V": 1.47, "spread": "0.18 eV (14%)"}, "reaction_energy_with_the_by_product_in_the_gas_eV": {"r²SCAN+rVV10": -0.16, "rev-vdW-DF2": -0.16, "optB88-vdW": -0.21, "HSE06-D3(BJ)": -0.16, "ωB97M-V": -0.19, "spread": "0.05 eV (31%)"}, "desorption_barrier_of_the_by_product_eV": "The products lie under 0.1 eV higher apart than where the path ended, which may be a strained state.", "vibrations": "calculated", "log10_prefactor_per_second_at_400_C": 11.5, "notes_on_the_results": {"doubts": ["A stretch of its way has no located saddle, and a higher one may lie there.", "One of its bonds parts where no saddle was located, so its saddle is that of another stage."]}}, "log10_rate_of_the_fastest_reaction_per_site_per_second": {"r²SCAN+rVV10": [-2.5, -2.0, -1.6], "rev-vdW-DF2": [-2.9, -2.3, -1.9], "optB88-vdW": [-2.5, -2.0, -1.6], "HSE06-D3(BJ)": [-4.3, -3.3, -2.7], "ωB97M-V": [-4.2, -3.4, -2.8], "spread": [1.8, 1.4, 1.2]}, "other_reactions": [{"equation": "EtOH → OEt* + H*, by O–H scission, opening one of the face's Si–O bonds", "notes_on_the_results": {"doubts": ["At 400 °C its product mostly falls back.", "A path with a saddle 0.37 eV lower was passed over, for its poorer product or its other stages."]}}]}}, "inhibitor_layers": {"Mo(110)": {"form": "a layer of C₂H₅O from EtOH, held by O–Mo bonds (EtOH → C₂H₅O* + ½ H₂)", "molecules_in_the_cell": 9, "molecules_per_nm2": 5.9, "height_Å": 4.6, "bonds_to_the_face": {"O–Mo": {"for_each_molecule": 2.9, "mean_Å": 2.21}}, "share_of_the_face_hidden_from_above": 0.95, "widest_opening_from_above_Å": 1.1, "widest_opening_with_one_missing_Å": 2.2, "energy_of_adding_the_first_eV": {"r²SCAN+rVV10": -2.02, "rev-vdW-DF2": -1.87, "optB88-vdW": -1.95, "spread": "0.15 eV (7%)"}, "loss_by_heat": {"equation": "C₂H₅O* → C₂H₅* + O*", "doubts": ["Some of these results are doubtful; see the notes after them."], "top_eV": {"r²SCAN+rVV10": 0.97, "rev-vdW-DF2": 0.91, "optB88-vdW": 0.9, "spread": "0.07 eV (7%)"}, "reaction_energy_eV": {"r²SCAN+rVV10": -0.83, "rev-vdW-DF2": -0.69, "optB88-vdW": -0.66, "spread": "0.17 eV (20%)"}, "vibrations": "calculated and estimated", "log10_rate_of_crossing_its_top_per_molecule_per_second": {"r²SCAN+rVV10": [4.6, 6.6, 7.9], "rev-vdW-DF2": [5.2, 7.1, 8.3], "optB88-vdW": [5.3, 7.2, 8.3], "spread": [0.7, 0.6, 0.4]}, "notes_on_the_results": {"doubts": ["In C₂H₅O* → C₂H₅* + O* nothing was followed to the gas. Its products were reached by no joined path, and may still lie far above their lowest places. So the molecule may decompose nearly as fast as it crosses that top.", "Its reaction energy is that of a lower form of the product, to which no way was calculated.", "The layer is crowded, in that its weakest molecule gains 1.0 eV less than a lone one in r²SCAN+rVV10. Any one molecule's loss can relieve that, so a fast loss may only thin the layer."]}}}, "SiO₂": {"form": "a layer of C₂H₅O from EtOH, held by O–Si bonds, in place of some of the face's OH (EtOH + OH* → C₂H₅O* + H₂O)", "molecules_in_the_cell": 5, "molecules_per_nm2": 3.4, "height_Å": 2.1, "bonds_to_the_face": {"O–Si": {"for_each_molecule": 1.0, "mean_Å": 1.61}}, "hydrogen_bonds": {"the face's O–H to its O": {"for_each_molecule": 0.2, "mean_Å": 2.04}}, "share_of_the_face_hidden_from_above": 0.62, "widest_opening_from_above_Å": 4.2, "widest_opening_with_one_missing_Å": 4.8, "face's_protons_left_in_the_cell": {"O–H": 1}, "energy_of_adding_the_first_eV": {"r²SCAN+rVV10": -0.2, "rev-vdW-DF2": -0.21, "optB88-vdW": -0.29, "HSE06-D3(BJ)": -0.23, "ωB97M-V": -0.24, "spread": "0.09 eV (45%)"}, "loss_by_heat": {"equation": "C₂H₅O* + H* → EtOH", "doubts": ["Some of these results are doubtful; see the notes after them."], "top_eV": {"rev-vdW-DF2": 1.51, "optB88-vdW": 1.58, "HSE06-D3(BJ)": 1.62, "ωB97M-V": 1.69}, "reaction_energy_with_the_by_product_in_the_gas_eV": {"r²SCAN+rVV10": 2.22, "rev-vdW-DF2": 2.04, "optB88-vdW": 2.22, "HSE06-D3(BJ)": 2.13, "ωB97M-V": 2.23, "spread": "0.19 eV (9%)"}, "vibrations": "calculated", "log10_rate_per_molecule_per_second": {"r²SCAN+rVV10": [-3.4, 0.7, 3.0], "rev-vdW-DF2": [-1.8, 1.7, 3.7], "optB88-vdW": [-3.4, 0.9, 3.3], "HSE06-D3(BJ)": [-2.7, 0.9, 3.1], "ωB97M-V": [-3.6, 0.3, 2.6], "spread": [1.8, 1.4, 1.1]}, "notes_on_the_results": {"doubts": ["Another proposed path, which might be lower, came to nothing in DFT.", "The step C₂H₅O* + H* → EtOH uses up a cell's 1 remaining acidic H, so by itself it can take at most 1 of its 5 molecules, and only thins the layer."]}}, "loss_by_H₂": {"equation": "C₂H₅O* + H₂ → EtOH + H*", "doubts": ["Some of these results are doubtful; see the notes after them."], "top_eV": {"r²SCAN+rVV10": 2.14, "rev-vdW-DF2": 2.09, "optB88-vdW": 2.14, "HSE06-D3(BJ)": 2.12, "ωB97M-V": 2.24, "spread": "0.15 eV (7%)"}, "reaction_energy_with_the_by_product_in_the_gas_eV": {"r²SCAN+rVV10": 1.33, "rev-vdW-DF2": 1.22, "optB88-vdW": 1.37, "HSE06-D3(BJ)": 1.21, "ωB97M-V": 1.31, "spread": "0.16 eV (12%)"}, "vibrations": "calculated", "log10_rate_per_molecule_per_second": {"r²SCAN+rVV10": [-17.4, -12.7, -9.7], "rev-vdW-DF2": [-16.9, -12.3, -9.4], "optB88-vdW": [-17.4, -12.7, -9.7], "HSE06-D3(BJ)": [-17.2, -12.5, -9.5], "ωB97M-V": [-18.4, -13.4, -10.3], "spread": [1.5, 1.1, 0.9]}, "notes_on_the_results": {"doubts": ["One of its bonds parts where no saddle was located, so its saddle is that of another stage."]}}, "notes_on_the_results": {"doubts": ["By r²SCAN+rVV10 this form wouldn't be taken up in 100 s at 100 Pa and then stay for a second, between 100 and 300 °C, so the layer may not form."]}}}, "precursor_on_a_full_layer": {"Mo(110)": {"note": "These take the layer as given, though r²SCAN+rVV10 doesn't show it to stay at 250 or 400 or 550 °C.", "cell": "1.54 nm², with 160 atoms in the slab and its layer, 2×2 k-points and a cutoff of 540 eV", "doubts": ["Some of these results are doubtful; see the notes after them."], "not_searched": ["No further reaction was searched, since in the learned potential the precursor reacts freely with the face itself."], "whole_molecule": {"held_by": "the charge that it has traded with the surface, with no bond or hydrogen bond, going by distances", "shortest_distances_Å": {"its Mo to an inhibitor's H": 2.67}, "height_of_its_Mo_above_the_undisturbed_layer's_highest_heavy_atom_Å": 2.5, "bader_charge_of_the_bound_molecule_e": -0.89, "binding_energy_eV": {"r²SCAN+rVV10": -2.88, "rev-vdW-DF2": -2.41, "optB88-vdW": -2.67, "spread": "0.47 eV (16%)"}, "vibrations": "estimated", "desorption": {"log10_prefactor_per_second_at_400_C": 16.6, "log10_rate_constant_per_second": {"r²SCAN+rVV10": [-9.8, -3.9, -0.2], "rev-vdW-DF2": [-5.3, -0.4, 2.7], "optB88-vdW": [-7.8, -2.3, 1.1], "spread": [4.5, 3.5, 2.9]}}}, "fastest_reaction_by_r²SCAN+rVV10_at_400_C": {"equation": "MoOCl₄ → MoOCl₃* + Cl*", "doubts": ["Some of these results are doubtful; see the notes after them."], "sort": "scission of its Mo–Cl bond", "reaction_energy_eV": {"r²SCAN+rVV10": -3.38, "rev-vdW-DF2": -2.71, "optB88-vdW": -2.92, "spread": "0.67 eV (20%)"}, "vibrations": "from the clean face and estimated", "notes_on_the_results": {"doubts": ["No barrier was found on the path to its product, so its rate is an upper limit.", "That nothing hinders its way from the gas is the learned potential's finding alone.", "Its product has a MoOCl₃ with no bond to the face or the layer. Whether that would stay wasn't calculated.", "The search moved inhibitors by up to 1.7 Å across the face, and the energies include that. No barrier to those moves was calculated, so the layer may block more than this shows."]}}, "log10_rate_of_the_fastest_reaction_per_site_per_second": {"r²SCAN+rVV10": [4.2, 4.1, 4.1], "rev-vdW-DF2": [4.2, 4.1, 2.3], "optB88-vdW": [4.2, 4.1, 3.5], "spread": [0.0, 0.0, 1.8]}, "notes_on_the_results": {"doubts": ["The bound precursor is partly or wholly an ion, with no bond to the face or the layer. Such ions repel, so this binding holds only for about one to a cell, and doesn't show that they would fill the sites. No hybrid checked that transfer of charge, which semilocal functionals tend to overstate."]}}, "SiO₂": {"note": "These take the layer as given, though r²SCAN+rVV10 doesn't show it to stay at 250 or 400 or 550 °C.", "cell": "1.45 nm², with 131 atoms in the slab and its layer, 1×1 k-points and a cutoff of 540 eV", "not_searched": ["The clean face's reaction O–H* + MoOCl₄ → O–MoCl₄(OH)* wasn't searched here."], "whole_molecule": {"held_by": "no bond or hydrogen bond, going by distances", "shortest_distances_Å": {"its Cl to the face's O": 3.08}, "height_of_its_Mo_above_the_undisturbed_layer's_highest_heavy_atom_Å": 0.2, "bader_charge_of_the_bound_molecule_e": -0.01, "binding_energy_eV": {"r²SCAN+rVV10": -0.65, "rev-vdW-DF2": -0.58, "optB88-vdW": -0.86, "HSE06-D3(BJ)": -0.79, "spread": "0.28 eV (43%)"}, "vibrations": "estimated", "desorption": {"log10_prefactor_per_second_at_400_C": 16.6, "log10_rate_constant_per_second": {"r²SCAN+rVV10": [11.7, 12.8, "at once"], "rev-vdW-DF2": [12.3, "at once", "at once"], "optB88-vdW": [9.7, 11.2, 12.2], "HSE06-D3(BJ)": [10.3, 11.8, 12.6], "spread": [2.6, null, null]}}}, "fastest_reaction_by_r²SCAN+rVV10_at_400_C": {"equation": "[C₂H₅O]* + MoOCl₄ → Cl* + [C₂H₅O]MoOCl₃, where the inhibitor's group is in square brackets", "doubts": ["Some of these results are doubtful; see the notes after them."], "sort": "an attack at the O that anchors the inhibitor, with a ligand going to the face's Si", "lengths_at_its_top_Å": {"Mo–Cl, parting": 2.67, "O–Si, parting": 2.32, "Mo–O, forming": 1.95, "Cl–Si, forming": 2.2}, "barrier_eV": {"r²SCAN+rVV10": 1.14, "rev-vdW-DF2": 1.13, "optB88-vdW": 1.15, "HSE06-D3(BJ)": 1.28, "spread": "0.15 eV (13%)"}, "top_eV": {"r²SCAN+rVV10": 0.5, "rev-vdW-DF2": 0.55, "optB88-vdW": 0.3, "HSE06-D3(BJ)": 0.49, "spread": "0.25 eV (50%)"}, "reaction_energy_with_the_by_product_in_the_gas_eV": {"r²SCAN+rVV10": 0.06, "rev-vdW-DF2": 0.03, "optB88-vdW": 0.11, "HSE06-D3(BJ)": 0.04, "spread": "0.08 eV"}, "desorption_barrier_of_the_by_product_eV": {"r²SCAN+rVV10": 0.5, "rev-vdW-DF2": 0.4, "optB88-vdW": 0.72, "HSE06-D3(BJ)": 0.58, "spread": "0.32 eV (64%)"}, "vibrations": "estimated", "log10_prefactor_per_second_at_400_C": 12.4, "notes_on_the_results": {"doubts": ["Its saddle is so flat that the precursor's and the reacting atoms' vibrations show no unstable mode, so it may be only a shoulder."]}}, "log10_rate_of_the_fastest_reaction_per_site_per_second": {"r²SCAN+rVV10": [-6.2, -4.9, -4.0], "rev-vdW-DF2": [-6.7, -5.3, -4.4], "optB88-vdW": [-4.3, -3.4, -2.8], "HSE06-D3(BJ)": [-6.1, -4.8, -4.0], "spread": [2.4, 1.9, 1.6]}, "other_reactions": [{"equation": "O–H* + MoOCl₄ → O–MoOCl₃* + HCl", "r²SCAN+rVV10": {"top_eV": 1.19, "reaction_energy_with_the_by_product_in_the_gas_eV": 0.29}}]}}, "precursor_on_a_layer_with_one_molecule_missing": {"Mo(110)": {"note": "These take the layer as given, though r²SCAN+rVV10 doesn't show it to stay at 250 or 400 or 550 °C.", "cell": "1.54 nm², with 152 atoms in the slab and its layer, 2×2 k-points and a cutoff of 540 eV", "doubts": ["Some of these results are doubtful; see the notes after them."], "not_searched": ["No further reaction was searched, since in the learned potential the precursor reacts freely with the face itself."], "whole_molecule": {"held_by": "the charge that it has traded with the surface, with no bond or hydrogen bond, going by distances", "shortest_distances_Å": {"its Cl to an inhibitor's H": 2.76}, "height_of_its_Mo_above_the_undisturbed_layer's_highest_heavy_atom_Å": 1.3, "bader_charge_of_the_bound_molecule_e": -0.93, "binding_energy_eV": {"r²SCAN+rVV10": -2.96, "rev-vdW-DF2": -2.43, "optB88-vdW": -2.72, "spread": "0.53 eV (18%)"}, "vibrations": "estimated", "desorption": {"log10_prefactor_per_second_at_400_C": 16.6, "log10_rate_constant_per_second": {"r²SCAN+rVV10": [-10.6, -4.5, -0.7], "rev-vdW-DF2": [-5.4, -0.5, 2.6], "optB88-vdW": [-8.3, -2.7, 0.8], "spread": [5.2, 4.0, 3.3]}}}, "fastest_reaction_by_r²SCAN+rVV10_at_400_C": {"equation": "MoOCl₄ → MoOCl₃* + Cl*, where the product has changes beyond this equation (1 more Cl parted from the Mo)", "doubts": ["Some of these results are doubtful; see the notes after them."], "sort": "scission of its Mo–Cl bond", "reaction_energy_eV": {"r²SCAN+rVV10": -4.96, "rev-vdW-DF2": -4.24, "optB88-vdW": -4.27, "spread": "0.72 eV (15%)"}, "vibrations": "from the clean face and estimated", "notes_on_the_results": {"doubts": ["No barrier was found on the path to its product, so its rate is an upper limit.", "That nothing hinders its way from the gas is the learned potential's finding alone.", "The search met a form of the layer that lies 0.16 eV below the one that it was given, and its energies count from that.", "The search moved inhibitors by up to 1.8 Å across the face, and the energies include that. No barrier to those moves was calculated, so the layer may block more than this shows.", "Other bonds changed too, or an inhibitor was pushed up, and the energies include that."]}}, "log10_rate_of_the_fastest_reaction_per_site_per_second": {"r²SCAN+rVV10": [4.2, 4.1, 4.1], "rev-vdW-DF2": [4.2, 4.1, 4.1], "optB88-vdW": [4.2, 4.1, 4.1], "spread": [0.0, 0.0, 0.0]}, "notes_on_the_results": {"doubts": ["The bound precursor is partly or wholly an ion, with no bond to the face or the layer. Such ions repel, so this binding holds only for about one to a cell, and doesn't show that they would fill the sites. No hybrid checked that transfer of charge, which semilocal functionals tend to overstate.", "The search met a form of the layer that lies 0.16 eV below the one that it was given, and its energies count from that."]}}, "SiO₂": {"note": "These take the layer as given, though r²SCAN+rVV10 doesn't show it to stay at 250 or 400 or 550 °C.", "cell": "1.45 nm², with 125 atoms in the slab and its layer, 1×1 k-points and a cutoff of 540 eV", "not_searched": ["The clean face's reaction O–H* + MoOCl₄ → O–MoCl₄(OH)* wasn't searched here."], "whole_molecule": {"held_by": "bonding of its Mo to the face's O", "shortest_distances_Å": {"its Mo to the face's O": 2.44}, "height_of_its_Mo_above_the_undisturbed_layer's_highest_heavy_atom_Å": 1.7, "bader_charge_of_the_bound_molecule_e": -0.05, "binding_energy_eV": {"r²SCAN+rVV10": -1.0, "rev-vdW-DF2": -0.86, "optB88-vdW": -1.08, "HSE06-D3(BJ)": -1.05, "ωB97M-V": -1.05, "spread": "0.22 eV (22%)"}, "vibrations": "estimated", "desorption": {"log10_prefactor_per_second_at_400_C": 18.2, "log10_rate_constant_per_second": {"r²SCAN+rVV10": [8.4, 10.6, 12.0], "rev-vdW-DF2": [9.8, 11.7, 12.9], "optB88-vdW": [7.7, 10.0, 11.5], "HSE06-D3(BJ)": [8.0, 10.3, 11.7], "ωB97M-V": [7.9, 10.2, 11.7], "spread": [2.1, 1.7, 1.4]}}}, "log10_rate_of_the_fastest_reaction_per_site_per_second": {"r²SCAN+rVV10": [0.9, 0.5, 0.2], "rev-vdW-DF2": [-0.1, -0.3, -0.4], "optB88-vdW": [1.5, 0.9, 0.5], "HSE06-D3(BJ)": [1.0, 0.5, 0.2], "ωB97M-V": [-0.4, -0.6, -0.6], "spread": [1.9, 1.5, 1.1]}, "other_reactions": [{"equation": "[C₂H₅O]* + MoOCl₄ → Cl* + [C₂H₅O]MoOCl₃, where the inhibitor's group is in square brackets", "doubts": ["Some of these results are doubtful; see the notes after them."], "r²SCAN+rVV10": {"top_eV": 0.36, "reaction_energy_with_the_by_product_in_the_gas_eV": -0.04}, "notes_on_the_results": {"doubts": ["The surface without what leaves was built afresh from the undisturbed layer, which gave a lower form than the search's own. No path to that form was searched."]}}]}}, "comparison": {"about": "These are calculated steps on ideal slabs, and no forecast of whether or where a film grows, even where the methods agree. A rule that we built on such steps called 22 of 50 published cases of selective deposition rightly (44%), where always saying “no selectivity” gets 25. What follows comes from the same states as the rates above. The precursor's uptake is how often an empty site gains it for at least a second. Where the bound molecule stays that long, every collision is assumed to count, less any that a calculated saddle before that state turns back. Otherwise it's the collisions times the chance of its likeliest reaction that leaves its central atom there. It has a range where a product can fall back or carry that atom off, or where the whole molecule, if it ignored its neighbours, would fill most sites but leaves within a second, as the further step that uses that state up takes a second or no time. Where r²SCAN+rVV10 has a by-product leave within that second, its calculated exit is the further step, and gives no range. By our own criterion the inhibitor stays where a lone molecule takes the layer's form within 100 s at 100 Pa, and then can't return to the gas within a second. A form that loses an H to a metal, or an acidic one to a bare metallic nitride's N or a metal's adsorbed O (whose hop to the metal is assumed), stays instead unless it's over 0.2 eV uphill in free energy, with that H adsorbed or gone as H₂ at 0.1 Pa, and always where we lack the H's energy. The layer is then taken to be complete, unless heat removes one of its molecules, or takes one over the top of a scission on a metal (other than a β hydrogen's), within a second, which may only thin it, and the precursor then has no rate. Nor has it where a form that wouldn't last crosses such a top, or loses one of two fragments other than H, sooner than it returns to the gas. Otherwise, where no form stays the surface is taken to be clean, though a few molecules may still break there, and where only another form does, whose layer wasn't calculated, the precursor has no rate. A layer is full by our own cut-off on what a further molecule gains, and a missing molecule's site is as it was before the inhibitor came. Further bonds, cross-links and reactions of a molecule's leftover ligands are left out, and only a few sorts of loss were searched. A form that has given off a by-product is assumed not to return, though on a hydroxylated oxide it might, by taking a neighbouring OH's proton.", "the_inhibitor's_fate": {"Mo(110)": {"r²SCAN+rVV10": ["thins or decomposes", "thins or decomposes", "thins or decomposes"], "rev-vdW-DF2": ["thins or decomposes", "thins or decomposes", "thins or decomposes"], "optB88-vdW": ["thins or decomposes", "thins or decomposes", "thins or decomposes"]}, "SiO₂": {"r²SCAN+rVV10": ["reacts too slowly to stay", "is thinned by heat", "is thinned by heat"], "rev-vdW-DF2": ["reacts too slowly to stay", "reacts too slowly to stay", "is thinned by heat"], "optB88-vdW": ["reacts too slowly to stay", "is thinned by heat", "is thinned by heat"], "HSE06-D3(BJ)": ["reacts too slowly to stay", "reacts too slowly to stay", "reacts too slowly to stay"], "ωB97M-V": ["reacts too slowly to stay", "reacts too slowly to stay", "reacts too slowly to stay"]}}, "log10_of_the_precursor's_uptake_on_Mo(110)_over_that_on_SiO₂": {"without the inhibitor": {"r²SCAN+rVV10": [2.7, 3.1, 3.3], "rev-vdW-DF2": [3.6, 3.8, 3.8], "optB88-vdW": [2.4, 2.8, 3.0], "spread": [1.2, 1.0, 0.8]}}, "at_400_C": {"the inhibitor": "By r²SCAN+rVV10, on Mo(110) the inhibitor thins or decomposes, and on SiO₂ it is thinned by heat. On Mo(110) heat breaks up a better-held molecule of the layer in very roughly 10^-7 s (C₂H₅O* → C₂H₅* + O*, -0.8 eV), though its fragments may rejoin. What that leaves can differ from the calculated gap. On SiO₂ heat removes a better-held molecule of the layer in very roughly 10^-1 s (C₂H₅O* + H* → EtOH, +2.2 eV), but that uses up the acidic H, and so only thins it. What that leaves can differ from the calculated gap. By rev-vdW-DF2, HSE06-D3(BJ) and ωB97M-V, on SiO₂ it reacts too slowly to stay.", "without the inhibitor": "By r²SCAN+rVV10, on Mo(110) the precursor is taken up by reacting (MoOCl₄ → MoOCl₃* + Cl*), at about 10^4 s⁻¹. On Mo(110) DFT didn't search for a barrier on the way to that path's start, so the rate may be too high. On SiO₂ the precursor is taken up by reacting (O–H* + MoOCl₄ → O–MoOCl₃* + HCl), at about 10^1 s⁻¹. On SiO₂ that reaction may have an easier way than the one that is given, so the rate may be too low. Its calculated uptake is at least tenfold faster on Mo(110) by all 3 methods. It's over 1 s⁻¹ on both by all 3 methods."}}, "run_times": {"about": "Measured hours of all the calculations that this pair draws on, most of which other records share. A card is a GPU.", "programs": ["dft", "dft", "PET-MAD-S 1.6.0", "simple-dftd3 1.7"], "r²SCAN+rVV10": {"core_hours": 1456.89, "card_hours": 0.03}, "rev-vdW-DF2": {"core_hours": 140.84}, "optB88-vdW": {"core_hours": 135.65}, "HSE06-D3(BJ)": {"core_hours": 15.63, "card_hours": 0.15}, "ωB97M-V": {"core_hours": 25.86, "card_hours": 0.29}, "searches, and other runs": {"core_hours": 684.41, "card_hours": 0.26}}}